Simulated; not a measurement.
{"formula": "C8H18N3OP", "space_group": "P-1", "property": "Bader charges", "method": {"name": "r²SCAN+rVV10, with Bader's analysis of the density", "program": "our DFT code", "known_error": "In our tests on over 100 crystals, our DFT code's and VASP's mean charges of an element differed by 0.01 e in the median, and by about 0.3 e at most, in perchlorates, where our DFT code's match a calculation with all the electrons."}, "notes": ["Sites are numbered by element in the order of the structure's list, and are given only where an element's atoms differ by 0.05 e or more.", "A Bader charge is not an oxidation state: in a salt it's usually smaller, and in an alloy it also counts how the atoms share the space.", "Our own script averages the atoms' charges, and gives any maximum of the density on a bond between two like atoms of a non-metal or metalloid to those atoms.", "The remaining notes are on the crystal's structure and ground state.", "In a crystal of molecules, the gap in r²SCAN+rVV10 was typically 35 to 45% narrower than by G₀W₀ in our tests."], "structure": {"cell": {"a": 5.212, "b": 9.413, "c": 11.147, "alpha": 95.77, "beta": 96.79, "gamma": 102.12}, "sites": [["C", "2i", 0.0406, 0.3108, 0.4649], ["C", "2i", 0.091, 0.4449, 0.8171], ["C", "2i", 0.1824, 0.2248, 0.3844], ["C", "2i", 0.2098, 0.3181, 0.8485], ["C", "2i", 0.2516, 0.3053, 0.9827], ["C", "2i", 0.2759, 0.098, 0.4292], ["C", "2i", 0.3323, 0.3112, 0.298], ["C", "2i", 0.3843, 0.2619, 0.7675], ["H", "2i", 0.0519, 0.4434, 0.7187], ["H", "2i", 0.0477, 0.7548, 0.4688], ["H", "2i", 0.0966, 0.5623, 0.1466], ["H", "2i", 0.0613, 0.2776, 0.0166], ["H", "2i", 0.1152, 0.6536, 0.5906], ["H", "2i", 0.179, 0.4088, 0.514], ["H", "2i", 0.1956, 0.349, 0.2333], ["H", "2i", 0.2223, 0.5498, 0.8568], ["H", "2i", 0.2198, 0.9593, 0.9665], ["H", "2i", 0.2457, 0.0705, 0.5195], ["H", "2i", 0.361, 0.4104, 0.033], ["H", "2i", 0.4101, 0.9624, 0.8531], ["H", "2i", 0.3614, 0.2221, 1.0036], ["H", "2i", 0.4438, 0.2466, 0.2469], ["H", "2i", 0.4472, 0.0702, 0.3937], ["H", "2i", 0.4305, 0.3147, 0.6879], ["H", "2i", 0.4704, 0.408, 0.3491], ["H", "2i", 0.4649, 0.7902, 0.192], ["P", "2i", 0.0038, 0.016, 0.7962], ["O", "2i", 0.234, 0.9867, 0.1407], ["N", "2i", 0.0315, 0.0745, 0.3424], ["N", "2i", 0.107, 0.185, 0.7611], ["N", "2i", 0.2214, 0.9462, 0.8744]], "relaxed_in": "r²SCAN+rVV10", "starting_structure": "a measured one from the Crystallography Open Database"}, "values": {"mean_charges_e": {"C": 0.13, "H": 0.08, "P": 3.68, "O": -1.54, "N": -1.55}, "charges_of_unlike_sites_e": {"C1": -0.01, "C2": -0.01, "C3": 0.32, "C4": 0.31, "C5": -0.02, "C6": 0.21, "C7": -0.01, "C8": 0.22, "H1": 0.02, "H2": 0.05, "H3": 0.01, "H4": 0.04, "H5": 0.01, "H6": -0.01, "H7": 0.03, "H8": 0.02, "H9": 0.48, "H10": 0.08, "H11": 0.0, "H12": 0.5, "H13": 0.04, "H14": 0.04, "H15": 0.06, "H16": 0.04, "H17": 0.0, "H18": 0.09, "N1": -1.5, "N2": -1.48, "N3": -1.68}, "mean_basin_volumes_Å3": {"C": 9.2, "H": 6.4, "P": 3.3, "O": 17.4, "N": 15.5}}, "ground_state": {"method": "r²SCAN+rVV10", "program": "our DFT code", "energy_above_hull_meV_per_atom": 145, "magnetic_order": "none"}, "notes_on_the_results": {"notes": ["The basins leave out 3% of the cell, where the density is under 0.001 electrons per bohr³.", "The remaining notes are on the crystal's structure and ground state.", "Its volume ends 8% smaller than in the measured structure from which it began. The calculation leaves out thermal and zero-point expansion."]}, "run_times": {"this_property": ["Our DFT code, r²SCAN+rVV10 single point with Bader charges (62 atoms, 84 k-points): 34 s on 16 vCPUs (AMD EPYC)."]}}